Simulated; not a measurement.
{"formula": "TaRu3", "space_group": "P-6m2", "property": "phonon-limited electrical resistivity", "method": {"name": "Harmonic phonons and their coupling to the electrons by linear response in r²SCAN, without spin–orbit coupling, and then the Boltzmann equation, whose result our own script scales to the converged plasma energy", "program": "dft", "known_error": "In our tests it gave 0.35 to 1.6 times the measured resistivities of 37 compounds, and typically 0.85 times."}, "notes": ["The resistivity is the ordered model's. Scattering by disorder is left out, and can far outweigh the phonons', so the disordered alloy's may be many times higher.", "The mesh of phonons stands for a supercell 14 Å wide. The electrons' smearing of 0.4 eV, with which the phonons were calculated, can hide a weak charge-density wave.", "The resistivity that is given without an axis is the inverse of the conductivity's mean over directions, the mean free path is a mean too, and the plasma energy a root mean square.", "Spin–orbit coupling is left out, which may matter with Ta.", "In our tests on 20 superconductors, λ in r²SCAN was typically 1.5 times the value inferred from experiment."], "caution": "The crystal's structure or ground state is in some doubt; see the notes after the results.", "structure": {"cell": {"a": 2.754, "c": 8.909}, "sites": [["Ta", "1a", 0, 0, 0], ["Ru", "1b", 0, 0, 0.5], ["Ru", "2h", "1/3", "2/3", 0.2661]], "relaxed_in": "r²SCAN", "starting_structure": "an ordered model of a disordered alloy, made by putting other elements into a structure from the Materials Project or the Crystallography Open Database and relaxing it with the learned potential PET-OMat"}, "values": {"resistivity_300K_microohm_cm": 23, "resistivity_by_axis_300K_microohm_cm": {"a": 18, "c": 54}, "resistivity_rise_300K_percent_per_K": 0.36, "resistivity_77K_microohm_cm": 3.9, "resistivity_of_8nm_wire_along_best_of_three_axes_300K_microohm_cm": 24, "current_weighted_mean_free_path_300K_nm": 3.9, "drude_lifetime_300K_fs": 5.5, "electronic_thermal_conductivity_by_wiedemann_franz_300K_W_per_m_K": 32, "plasma_energy_eV": 6.2, "plasma_energy_by_axis_eV": {"a": 7.0, "c": 4.3}, "root_mean_square_fermi_speed_1e6_m_per_s": 0.48, "states_of_both_spins_at_fermi_level_per_eV_per_atom": 0.92, "electron_phonon_coupling_lambda": 1.15, "transport_electron_phonon_coupling": 0.86, "phonon_energy_below_which_half_of_the_transport_coupling_lies_meV": 16, "phonon_energy_below_which_half_of_the_resistivity_at_77K_lies_meV": 12}, "ground_state": {"method": "r²SCAN", "program": "dft", "energy_above_hull_meV_per_atom": 311, "magnetic_order": "none"}, "notes_on_the_results": {"notes": ["In μΩ cm, the resistivity is 1207 times the transport coupling, λ_tr, over the square of the plasma energy in eV, times 0.96 for how fully 300 K excites the phonons, and times 0.89 for the rest: the current favours the states that scatter least, and the bands change within kT of the Fermi level. The rise with temperature and the value at 77 K are by Ziman's formula, which at 77 K lay 10 to 80% above the full Boltzmann equation in our tests.", "The wire is a square one along a, the best of three directions at right angles, whose walls scatter every electron diffusely. Wires in other directions may differ: in our two tests on cubic metals, they gave up to 7% more in NiAl, and about twice as much in ReO₃.", "The mean free path isn't scaled to the converged plasma energy, and its convergence with the mesh for the Fermi surface wasn't checked. With an eighth of the points on the mesh for the Fermi surface, the resistivity comes out within 1%, and the wire's differs by under 1%. The density of states on the mesh for the Fermi surface is 4% above the converged one, so λ is probably about as much too high. There were 2 runs, in which the phonons' mesh, the k-points and the Fermi surface's mesh stood for supercells of the following widths. At 11, 33 and 88 Å, the softest phonons depended much on their interpolation, and λ was 1.10. The run at 14, 28 and 110 Å gave this result.", "The remaining notes are on the crystal's structure and ground state.", "Another structure of this formula, one from the Materials Project in space group Pm-3m, lies 246 meV per atom below the crystal."]}, "run_times": {"this_property": ["r²SCAN single point (4 atoms, 192 k-points): 5 s on 4 vCPUs (AMD EPYC).", "r²SCAN relaxation (4 atoms, 980 k-points, 5 steps): 10 s on 4 vCPUs (AMD EPYC).", "r²SCAN relaxation (4 atoms, 4,608 k-points, 4 steps): 9 s on 16 vCPUs (AMD EPYC).", "r²SCAN DFPT electron–phonon coupling with its ground state, Boltzmann resistivity and Eliashberg equations, 2 runs (4 atoms): 38 min (864 k-points, 32-point q-mesh, 16,384-point fine k- and q-mesh) and 70 min (400 k-points, 50-point q-mesh, 25,600-point fine k- and q-mesh) on 16 vCPUs (AMD EPYC).", "Together these used 29 vCPU-hours."]}}